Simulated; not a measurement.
{"formula": "ScCu2Si3", "space_group": "C2/m", "property": "optical response and colour of a metal", "method": {"name": "r²SCAN", "program": "dft", "known_error": "In our tests on 21 metals, its reflectance near 633 nm missed the measured one by 4 percentage points in the median, but by 19 to 28 in copper, TiN and AuAl₂, and in an earlier test by 38 in VN."}, "notes": ["The spectrum is that of independent particles, without local fields or spin–orbit coupling. The free electrons' damping isn't calculated, but taken as 0.1 eV. The transitions between bands are smeared by 0.1 eV, and their lifetimes, which would smooth peaks and dips, are left out.", "A reflectance is a flat surface's at normal incidence, and the colour is that of its mirror reflection in daylight. They and ε are means over polarisations. The film is free-standing and has that mean ε, and the sunlight is AM1.5G. The sphere is far smaller than the wavelength, and a value for a range is a mean over photon energy.", "r²SCAN puts the filled d bands of Cu too high, so any transitions from them begin too low, in a true metal by some tenths of an eV.", "The lowest plasmon is taken as the first energy at which ε₁ rises through zero with an ε₂ under 2, or under 5 if that zero is sharp. The strongest peak of energy loss can lie far higher. Over 8 eV ε₁ often grazes zero, so the plasmon can be many eV wide, and another zero could have counted. Its energy hasn't been tested against measurement."], "values": {"unscreened_plasma_energy_of_free_electrons_eV": 3.69, "least_unscreened_plasma_energy_over_polarisations_eV": 2.58, "polarisation_of_plasmon_and_onset": "in the direction in which the crystal conducts best", "lowest_plasmon_eV": 17.39, "interband_onset_eV": null, "reflectance_percent": {"450 nm": 56, "550 nm": 55, "633 nm": 56, "650 nm": 56}, "permittivity_at_633_nm": {"ε1": 3.6, "ε2": 27}, "interband_ε2": {"0.5 eV": 47, "0.75 eV": 44, "1 eV": 32, "1.25 eV": 29, "1.5 eV": 26, "2 eV": 26, "3 eV": 18, "5 eV": 9.1}, "colour_CIELAB": {"L*": 79, "a*": 1, "b*": -1, "C*": 2}, "sunlight_absorbed_by_an_opaque_piece_percent": 43, "daylight_through_a_10_nm_film_percent": 18, "width_of_hyperbolic_range_eV": 0.0, "absorption_of_a_small_sphere_in_water_um2_per_um3": {"400 to 700 nm": 11, "700 to 1350 nm": 4.4}, "mean_interband_ε2_from_800_to_2500_nm": 35}, "structure": {"cell": {"a": 5.453, "b": 5.483, "c": 12.242, "beta": 102.82}, "sites": [["Sc", "4i", 0.151, 0, 0.7969], ["Cu", "4g", 0, 0.2496, 0], ["Cu", "4i", 0.4185, 0, 0.3007], ["Si", "4i", 0.3058, 0, 0.1124], ["Si", "8j", 0.1838, 0.2245, 0.403]], "relaxed_in": "r²SCAN", "starting_structure": "a calculated one from the Alexandria database"}, "ground_state": {"method": "r²SCAN", "program": "dft", "energy_above_hull_meV_per_atom": 89, "magnetic_order": "none"}, "notes_on_the_results": {"notes": ["The free electrons' plasma energy is 3.69 eV (4.3 at 11° from a, 3.9 along b and 2.6 at 24° from c). The plasmon is given for light polarised in the direction in which the crystal conducts best. That polarisation's ε₁ first rises through zero at 0.88 eV, but with an ε₂ of 38 that is too damped to count as a plasmon. The lowest zero that is sharp, or has little loss, is the plasmon at 17.39 eV.", "For light polarised in the direction in which the crystal conducts best, the ε₂ of the transitions between bands is already over 1 at 0.3 eV, the lowest energy that is looked at, so no onset is given. A clear window, in which it stays under 1 just above the plasmon, is looked for only where the plasmon lies under 5 eV.", "At 633 nm, by axis, ε is −0.28 + 29i at 5° from a, 4.4 + 27i along b and 6.6 + 25i nearly perpendicular to the ab plane. Depending on the polarisation, the reflectance runs from 53 to 60%, a contrast of 6 points by the unrounded values.", "The absorption of a small sphere of it in water has no strong, clear peak between 0.5 and 5 eV, but rises to 61 μm² per μm³ by 5 eV. The sphere's plasmon needs ε₁ near −3.5 and a small ε₂.", "From 2.39 eV to 3.99 eV, ε₁ is negative for one polarisation and positive for another, and that is the widest of several such stretches. But to count as hyperbolic it has to be larger in size than ε₂ in both, and no such range is 0.05 eV wide. Within that stretch it comes nearest at 3.68 eV, where ε is −4.8 + 14i along a and 4.0 + 16i perpendicular to the ab plane."]}, "run_times": {"this_property": ["r²SCAN single point with independent-particle optics (12 atoms, 363 k-points, 127 bands, k·p interpolation between the k-points): 77 s on 16 vCPUs (Intel Xeon)."]}}